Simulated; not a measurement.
{"formula": "Mn4Al3", "space_group": "C2/m", "property": "Raman spectrum", "method": {"name": "harmonic modes at Γ, from force constants by displacements in r²SCAN", "program": "The DFT code, with our own scripts for the modes and their symmetries", "known_error": "In our tests on 8 metals, half of 23 measured Raman lines were met within 2.1%, but three were 13 to 15% off."}, "notes": ["The lines' areas aren't calculated.", "Scattering by magnons is left out.", "The k-points can move a metal's low modes far: in our tests a denser mesh raised one by half in one metal, and made a large imaginary one real in another.", "The remaining notes are on the crystal's structure and ground state.", "r²SCAN can give a metal moments that are too large, or that the real one lacks, and can choose the wrong order.", "r²SCAN's large moments on Mn made several metals' volumes over 5% too large in our tests."], "caution": "Some of these results are doubtful; see the notes after them.", "values": {"lines_allowed_by_symmetry": 9, "strongest_line_cm-1": null, "strongest_line_percent_of_area": null, "strongest_line_efficiency_1e-9_per_cm_per_sr": null, "total_efficiency_1e-9_per_cm_per_sr": null, "lines": [{"frequency_cm-1": 98, "symmetry": "Ag", "kinetic_energy_and_motion": "Mn 93%"}, {"frequency_cm-1": 141, "symmetry": "Bg", "kinetic_energy_and_motion": "Mn 95%"}, {"frequency_cm-1": 166, "symmetry": "Ag", "kinetic_energy_and_motion": "Mn 84%, Al 16%"}, {"frequency_cm-1": 174, "symmetry": "Ag", "kinetic_energy_and_motion": "Mn 96%"}, {"frequency_cm-1": 215, "symmetry": "Bg", "kinetic_energy_and_motion": "Mn 96%"}, {"frequency_cm-1": 226, "symmetry": "Ag", "kinetic_energy_and_motion": "Mn 89%"}, {"frequency_cm-1": 239, "symmetry": "Ag", "kinetic_energy_and_motion": "Al 67%, Mn 33%"}, {"frequency_cm-1": 328, "symmetry": "Bg", "kinetic_energy_and_motion": "Al 91%"}, {"frequency_cm-1": 329, "symmetry": "Ag", "kinetic_energy_and_motion": "Al 95%"}], "optical_modes_by_where_symmetry_allows_them": {"Raman": "6Ag + 3Bg", "infrared": "3Au + 6Bu"}}, "structure": {"cell": {"a": 18.981, "b": 3.792, "c": 2.825, "beta": 96.34}, "sites": [["Mn", "4i", 0.1417, 0, 0.1849], ["Mn", "4i", 0.4297, 0, 0.4203], ["Al", "2a", 0, 0, 0], ["Al", "4i", 0.2884, 0, 0.2675]], "relaxed_in": "r²SCAN", "starting_structure": "a calculated one from the Alexandria database"}, "ground_state": {"method": "r²SCAN", "program": "dft", "energy_above_hull_meV_per_atom": 112, "magnetic_order": "antiferromagnetic"}, "notes_on_the_results": {"notes": ["In r²SCAN the crystal has no gap, so any laser would be in resonance.", "A separate calculation of its harmonic spectrum, by frozen waves, found no imaginary mode at its own wavevectors.", "The remaining notes are on the crystal's structure and ground state.", "The crystal's relaxation began in space group I4/mmm with 7 atoms in the primitive cell, and didn't keep that symmetry."]}, "run_times": {"this_property": ["r²SCAN finite-difference Γ-point phonons with their ground state (14 atoms, 480 k-points, spin-polarised): 82 min on 16 vCPUs (Intel Xeon)."]}}